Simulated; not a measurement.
{"material": "Ge/Zn₀.₀₆₂₅Mg₀.₉₃₇₅S on Ge(110)", "family": "junctions between semiconductors of different families", "design": {"substrate": "Ge", "face": "110", "first": "Ge", "second": "Zn0.0625Mg0.9375S"}, "junction": "Ge/Zn₀.₀₆₂₅Mg₀.₉₃₇₅S on Ge(110)", "substrate": "Ge", "face": "110", "method": "VASP. Each layer is strained to the substrate's lattice and relaxed in r²SCAN+rVV10. Its band edges are HSE06's, plus the shift that spin–orbit coupling gives the valence edge in r²SCAN. A superlattice of the two, relaxed in r²SCAN, lines them up. An alloy's conduction edge is the centre of its lowest unfolded valley. Its valence edge comes from the centre of its cell's three top levels, split again by the standard three-band formula, with its parents' calculated splitting under this strain and the cell's own strength of spin–orbit coupling.", "check_against_measurements": {"summary": "Against 14 measured junctions between families, the barrier for holes missed by 0.38 eV on average and by up to 0.75. Ten have germanium or its tin alloy as one side, six of them from one laboratory, and all ten steps came out too large in size. Only two join a III–V to a II–VI, and both came out about 0.2 eV too small. The other two, with silicon and copper chloride, came out 0.6 eV too small, and silicon-rich layers were left out of these rules after that was seen. Ten were measured on (001), where the offset depends on the interface's make-up, and all were calculated on (110). Barriers for electrons missed by 0.34 on average, their changes were no better than predicting none, and the gaps weren't scored.", "properties": {"barrier for holes": {"bar": "missed, with values 0.38 eV off on average against a bar of 0.34, though its error in a change is 0.17 where predicting no change has 0.49", "least_change_taken_as_resolved": "0.65 eV"}}, "failed": {"barrier for electrons": "an error in a change of 0.34 eV, against a bar of 0.17 and 0.33 for predicting no change"}}, "limits": "The atoms are at rest and the interfaces abrupt. Each layer is taken as coherent and uniform, whether or not it could be grown so. This method's gaps are mostly too small, by up to about 0.3 eV in cubic III–V compounds, 0.5 in cubic II–VI ones and 0.9 in ZnO, so it can close a narrow gap that is really open. Real interfaces between families mix and dope each other, which is left out. Against the centre of the top levels in cells of 256 atoms, in r²SCAN without spin–orbit coupling, an alloy's valence edge was mostly within 0.04 eV, but up to 0.12 too low in alloys of very unlike anions, whose highest, partly localised level lay up to 0.18 above it. The small cell also mixes the valleys, so the conduction edge can lie 0.3 eV above the cell's lowest level, and is then uncertain by about 0.1.", "definition": "A barrier is the step in energy that a carrier meets in passing from the first layer into the second, as the mean of the superlattice's two interfaces. For electrons it is the second layer's conduction edge less the first's, and for holes the first layer's valence edge less the second's.", "barriers_eV": {"HSE06": {"electrons": 0.468, "holes": 3.11}, "HSE06 with spin–orbit coupling": {"electrons": 0.468, "holes": 3.189}}, "alignment_as_calculated": "of type I, with both carriers in the first layer, though its smaller barrier is near enough to zero for the method's error to change the type", "first_layer": {"material": "Ge", "cell": "four atoms", "unstrained_a_by_Vegards_law_A": 5.65, "mean_strain_in_plane_percent": 0.0, "strain_along_growth_axis_percent": -0.0, "mean_tensile_stress_in_plane_GPa": -0.1, "mean_bond_lengths_A": {"Ge–Ge": 2.447}, "band_gap_eV": {"HSE06": 0.812, "HSE06 with spin–orbit coupling": 0.716}, "HSE06_valleys_above_conduction_edge_eV": {"L": [-0.0, -0.0, 0.0, 0.0], "Γ": [0.09], "Δ": [0.24, 0.24, 0.24], "X": [0.44, 0.44, 0.44]}, "r2SCAN_splitting_of_top_two_valence_bands_eV": 0.0, "structure_before_relaxing": {"cell_A": [[3.995, 0.0, 0.0], [0.0, 5.65, 0.0], [0.0, 0.0, 3.995]], "symbols": ["Ge", "Ge", "Ge", "Ge"], "positions_A": [[0.0, 0.0, 0.999], [0.0, 1.412, 2.996], [1.998, 2.825, 2.996], [1.998, 4.238, 0.999]]}, "structure_after_relaxing": {"cell_A": [[3.995, 0.0, 0.0], [0.0, 5.65, 0.0], [0.0, 0.0, 3.995]], "symbols": ["Ge", "Ge", "Ge", "Ge"], "positions_A": [[0.0, 0.0, 0.999], [0.0, 1.412, 2.996], [1.998, 2.825, 2.996], [1.998, 4.238, 0.999]]}}, "second_layer": {"material": "Zn0.0625Mg0.9375S", "cell": "one special quasirandom structure of 32 atoms", "unstrained_a_by_Vegards_law_A": 5.63, "mean_strain_in_plane_percent": 0.36, "strain_along_growth_axis_percent": -0.29, "mean_tensile_stress_in_plane_GPa": 0.3, "mean_bond_lengths_A": {"Mg–S": 2.447, "Zn–S": 2.364}, "band_gap_eV": {"HSE06": 4.39, "HSE06 with spin–orbit coupling": 4.373}, "HSE06_valleys_above_conduction_edge_eV": {"Γ": [0.0], "X": [0.38, 0.38, 0.39], "Δ": [0.59, 0.59, 0.59], "L": [1.67, 1.67, 1.7, 1.7]}, "splitting_of_top_two_valence_bands_from_its_parents_under_this_strain_eV": 0.024, "small_cells_own_highest_level_above_the_valence_edge_eV": 0.004, "structure_before_relaxing": {"cell_A": [[7.99, 0.0, 0.0], [0.0, 11.3, 0.0], [0.0, 0.0, 7.945]], "symbols": ["Zn", "S", "Mg", "S", "Mg", "S", "Mg", "S", "Mg", "S", "Mg", "S", "Mg", "S", "Mg", "S", "Mg", "S", "Mg", "S", "Mg", "S", "Mg", "S", "Mg", "S", "Mg", "S", "Mg", "S", "Mg", "S"], "positions_A": [[0.0, 0.0, 0.993], [0.0, 1.412, 2.979], [1.998, 2.825, 2.979], [1.998, 4.238, 0.993], [0.0, 0.0, 4.966], [0.0, 1.412, 6.952], [1.998, 2.825, 6.952], [1.998, 4.238, 4.966], [0.0, 5.65, 0.993], [0.0, 7.062, 2.979], [1.998, 8.475, 2.979], [1.998, 9.888, 0.993], [0.0, 5.65, 4.966], [0.0, 7.062, 6.952], [1.998, 8.475, 6.952], [1.998, 9.888, 4.966], [3.995, 0.0, 0.993], [3.995, 1.412, 2.979], [5.993, 2.825, 2.979], [5.993, 4.238, 0.993], [3.995, 0.0, 4.966], [3.995, 1.412, 6.952], [5.993, 2.825, 6.952], [5.993, 4.238, 4.966], [3.995, 5.65, 0.993], [3.995, 7.062, 2.979], [5.993, 8.475, 2.979], [5.993, 9.888, 0.993], [3.995, 5.65, 4.966], [3.995, 7.062, 6.952], [5.993, 8.475, 6.952], [5.993, 9.888, 4.966]]}, "structure_after_relaxing": {"cell_A": [[7.99, 0.0, 0.0], [0.0, 11.3, 0.0], [0.0, 0.0, 7.939]], "symbols": ["Zn", "S", "Mg", "S", "Mg", "S", "Mg", "S", "Mg", "S", "Mg", "S", "Mg", "S", "Mg", "S", "Mg", "S", "Mg", "S", "Mg", "S", "Mg", "S", "Mg", "S", "Mg", "S", "Mg", "S", "Mg", "S"], "positions_A": [[0.0, 0.006, 0.992], [-0.0, 1.366, 2.923], [1.995, 2.798, 2.952], [2.002, 4.246, 0.992], [-0.0, -0.014, 4.962], [0.0, 1.367, 7.001], [1.995, 2.8, 6.969], [1.992, 4.211, 4.96], [-0.0, 5.643, 0.992], [-0.0, 7.07, 2.975], [1.99, 8.497, 2.955], [1.942, 9.954, 0.992], [-0.0, 5.637, 4.962], [-0.0, 7.07, 6.949], [1.99, 8.497, 6.968], [1.998, 9.888, 4.962], [3.995, 0.004, 0.993], [3.995, 1.407, 2.98], [5.995, 2.798, 2.953], [5.988, 4.246, 0.992], [3.995, -0.015, 4.963], [3.995, 1.408, 6.945], [5.995, 2.799, 6.97], [5.998, 4.211, 4.961], [3.995, 5.662, 0.993], [3.995, 7.088, 2.975], [6.0, 8.497, 2.956], [6.048, 9.954, 0.993], [3.995, 5.635, 4.962], [3.995, 7.087, 6.95], [6.0, 8.497, 6.968], [5.992, 9.888, 4.962]]}}, "superlattice_before_relaxing": {"cell_A": [[7.99, 0.0, 0.0], [0.0, 11.3, 0.0], [0.0, 0.0, 31.858]], "symbols": ["Ge", "Ge", "Ge", "Ge", "Ge", "Ge", "Ge", "Ge", "Ge", "Ge", "Ge", "Ge", "Ge", "Ge", "Ge", "Ge", "Ge", "Ge", "Ge", "Ge", "Ge", "Ge", "Ge", "Ge", "Ge", "Ge", "Ge", "Ge", "Ge", "Ge", "Ge", "Ge", "Ge", "Ge", "Ge", "Ge", "Ge", "Ge", "Ge", "Ge", "Ge", "Ge", "Ge", "Ge", "Ge", "Ge", "Ge", "Ge", "Ge", "Ge", "Ge", "Ge", "Ge", "Ge", "Ge", "Ge", "Ge", "Ge", "Ge", "Ge", "Ge", "Ge", "Ge", "Ge", "Zn", "S", "Mg", "S", "Mg", "S", "Mg", "S", "Mg", "S", "Mg", "S", "Mg", "S", "Mg", "S", "Mg", "S", "Mg", "S", "Mg", "S", "Mg", "S", "Mg", "S", "Mg", "S", "Mg", "S", "Mg", "S", "Zn", "S", "Mg", "S", "Mg", "S", "Mg", "S", "Mg", "S", "Mg", "S", "Mg", "S", "Mg", "S", "Mg", "S", "Mg", "S", "Mg", "S", "Mg", "S", "Mg", "S", "Mg", "S", "Mg", "S", "Mg", "S"], "positions_A": [[7.99, 0.0, 0.999], [7.99, 1.412, 2.996], [1.998, 2.825, 2.996], [1.998, 4.238, 0.999], [7.99, 0.0, 4.994], [7.99, 1.412, 6.992], [1.998, 2.825, 6.992], [1.998, 4.238, 4.994], [7.99, 0.0, 8.989], [7.99, 1.412, 10.987], [1.998, 2.825, 10.987], [1.998, 4.238, 8.989], [7.99, 0.0, 12.984], [7.99, 1.412, 14.982], [1.998, 2.825, 14.982], [1.998, 4.238, 12.984], [7.99, 5.65, 0.999], [7.99, 7.062, 2.996], [1.998, 8.475, 2.996], [1.998, 9.888, 0.999], [7.99, 5.65, 4.994], [7.99, 7.062, 6.992], [1.998, 8.475, 6.992], [1.998, 9.888, 4.994], [7.99, 5.65, 8.989], [7.99, 7.062, 10.987], [1.998, 8.475, 10.987], [1.998, 9.888, 8.989], [7.99, 5.65, 12.984], [7.99, 7.062, 14.982], [1.998, 8.475, 14.982], [1.998, 9.888, 12.984], [3.995, 0.0, 0.999], [3.995, 1.412, 2.996], [5.993, 2.825, 2.996], [5.993, 4.238, 0.999], [3.995, 0.0, 4.994], [3.995, 1.412, 6.992], [5.993, 2.825, 6.992], [5.993, 4.238, 4.994], [3.995, 0.0, 8.989], [3.995, 1.412, 10.987], [5.993, 2.825, 10.987], [5.993, 4.238, 8.989], [3.995, 0.0, 12.984], [3.995, 1.412, 14.982], [5.993, 2.825, 14.982], [5.993, 4.238, 12.984], [3.995, 5.65, 0.999], [3.995, 7.062, 2.996], [5.993, 8.475, 2.996], [5.993, 9.888, 0.999], [3.995, 5.65, 4.994], [3.995, 7.062, 6.992], [5.993, 8.475, 6.992], [5.993, 9.888, 4.994], [3.995, 5.65, 8.989], [3.995, 7.062, 10.987], [5.993, 8.475, 10.987], [5.993, 9.888, 8.989], [3.995, 5.65, 12.984], [3.995, 7.062, 14.982], [5.993, 8.475, 14.982], [5.993, 9.888, 12.984], [0.0, 0.006, 16.973], [7.99, 1.366, 18.903], [1.995, 2.798, 18.933], [2.002, 4.246, 16.972], [7.99, 11.286, 20.943], [0.0, 1.367, 22.982], [1.995, 2.8, 22.95], [1.992, 4.211, 20.941], [7.99, 5.643, 16.973], [7.99, 7.07, 18.956], [1.99, 8.497, 18.936], [1.942, 9.954, 16.973], [7.99, 5.637, 20.942], [7.99, 7.07, 22.929], [1.99, 8.497, 22.949], [1.998, 9.888, 20.943], [3.995, 0.004, 16.973], [3.995, 1.407, 18.96], [5.995, 2.798, 18.933], [5.988, 4.246, 16.973], [3.995, 11.285, 20.943], [3.995, 1.408, 22.925], [5.995, 2.799, 22.95], [5.998, 4.211, 20.942], [3.995, 5.662, 16.974], [3.995, 7.088, 18.955], [6.0, 8.497, 18.936], [6.048, 9.954, 16.973], [3.995, 5.635, 20.943], [3.995, 7.087, 22.93], [6.0, 8.497, 22.949], [5.992, 9.888, 20.943], [0.0, 0.006, 24.912], [7.99, 1.366, 26.842], [1.995, 2.798, 26.871], [2.002, 4.246, 24.911], [7.99, 11.286, 28.881], [0.0, 1.367, 30.92], [1.995, 2.8, 30.888], [1.992, 4.211, 28.88], [7.99, 5.643, 24.912], [7.99, 7.07, 26.894], [1.99, 8.497, 26.875], [1.942, 9.954, 24.912], [7.99, 5.637, 28.881], [7.99, 7.07, 30.868], [1.99, 8.497, 30.888], [1.998, 9.888, 28.881], [3.995, 0.004, 24.912], [3.995, 1.407, 26.899], [5.995, 2.798, 26.872], [5.988, 4.246, 24.912], [3.995, 11.285, 28.882], [3.995, 1.408, 30.864], [5.995, 2.799, 30.889], [5.998, 4.211, 28.881], [3.995, 5.662, 24.913], [3.995, 7.088, 26.894], [6.0, 8.497, 26.875], [6.048, 9.954, 24.912], [3.995, 5.635, 28.881], [3.995, 7.087, 30.869], [6.0, 8.497, 30.888], [5.992, 9.888, 28.881]]}, "superlattice_after_relaxing": {"cell_A": [[7.99, 0.0, 0.0], [0.0, 11.3, 0.0], [0.0, 0.0, 31.858]], "symbols": ["Ge", "Ge", "Ge", "Ge", "Ge", "Ge", "Ge", "Ge", "Ge", "Ge", "Ge", "Ge", "Ge", "Ge", "Ge", "Ge", "Ge", "Ge", "Ge", "Ge", "Ge", "Ge", "Ge", "Ge", "Ge", "Ge", "Ge", "Ge", "Ge", "Ge", "Ge", "Ge", "Ge", "Ge", "Ge", "Ge", "Ge", "Ge", "Ge", "Ge", "Ge", "Ge", "Ge", "Ge", "Ge", "Ge", "Ge", "Ge", "Ge", "Ge", "Ge", "Ge", "Ge", "Ge", "Ge", "Ge", "Ge", "Ge", "Ge", "Ge", "Ge", "Ge", "Ge", "Ge", "Zn", "S", "Mg", "S", "Mg", "S", "Mg", "S", "Mg", "S", "Mg", "S", "Mg", "S", "Mg", "S", "Mg", "S", "Mg", "S", "Mg", "S", "Mg", "S", "Mg", "S", "Mg", "S", "Mg", "S", "Mg", "S", "Zn", "S", "Mg", "S", "Mg", "S", "Mg", "S", "Mg", "S", "Mg", "S", "Mg", "S", "Mg", "S", "Mg", "S", "Mg", "S", "Mg", "S", "Mg", "S", "Mg", "S", "Mg", "S", "Mg", "S", "Mg", "S"], "positions_A": [[7.99, 0.092, 1.112], [7.99, 1.694, 2.983], [1.997, 3.106, 3.02], [1.996, 4.348, 0.922], [7.99, 0.259, 4.98], [7.99, 1.676, 6.983], [1.997, 3.089, 7.021], [1.997, 4.497, 5.024], [7.99, 0.265, 8.986], [7.99, 1.682, 10.98], [2.0, 3.091, 11.018], [1.997, 4.505, 9.016], [7.99, 0.267, 12.968], [7.99, 1.503, 15.069], [2.001, 2.909, 14.889], [1.992, 4.517, 13.021], [7.99, 5.743, 1.123], [7.99, 7.347, 2.987], [1.997, 8.758, 3.02], [1.999, 9.998, 0.921], [7.99, 5.91, 4.98], [7.99, 7.33, 6.978], [1.997, 8.742, 7.02], [1.998, 10.148, 5.024], [7.99, 5.917, 8.975], [7.99, 7.32, 10.973], [2.001, 8.728, 11.015], [1.999, 10.152, 9.019], [7.99, 5.937, 12.982], [7.99, 7.189, 15.07], [1.987, 8.599, 14.889], [2.002, 10.168, 13.002], [3.995, 0.093, 1.123], [3.995, 1.696, 2.987], [5.993, 3.107, 3.02], [5.994, 4.348, 0.922], [3.995, 0.26, 4.98], [3.995, 1.678, 6.978], [5.993, 3.089, 7.021], [5.993, 4.497, 5.024], [3.995, 0.266, 8.975], [3.995, 1.677, 10.969], [5.99, 3.091, 11.018], [5.993, 4.505, 9.016], [3.995, 0.285, 12.968], [3.995, 1.514, 15.072], [5.99, 2.909, 14.889], [5.998, 4.517, 13.021], [3.995, 5.741, 1.118], [3.995, 7.346, 2.985], [5.993, 8.758, 3.02], [5.991, 9.998, 0.921], [3.995, 5.91, 4.981], [3.995, 7.33, 6.982], [5.993, 8.742, 7.02], [5.992, 10.148, 5.024], [3.995, 5.915, 8.981], [3.995, 7.309, 10.987], [5.989, 8.728, 11.015], [5.991, 10.152, 9.019], [3.995, 5.935, 13.011], [3.995, 7.213, 15.098], [6.004, 8.599, 14.889], [5.988, 10.168, 13.002], [0.0, -0.053, 16.92], [7.99, 1.138, 18.984], [1.988, 2.538, 18.95], [1.999, 4.05, 16.993], [7.99, 11.034, 20.972], [0.0, 1.125, 22.984], [1.989, 2.554, 22.914], [1.996, 3.983, 20.928], [7.99, 5.483, 17.023], [7.99, 6.835, 19.041], [1.978, 8.245, 18.924], [1.918, 9.778, 16.969], [7.99, 5.388, 20.988], [7.99, 6.821, 22.954], [1.983, 8.241, 22.912], [1.998, 9.645, 20.923], [3.995, -0.184, 17.025], [3.995, 1.175, 19.04], [6.003, 2.538, 18.95], [5.991, 4.05, 16.993], [3.995, 11.037, 20.99], [3.995, 1.17, 22.952], [6.001, 2.554, 22.914], [5.994, 3.983, 20.928], [3.995, 5.491, 17.039], [3.995, 6.869, 19.041], [6.013, 8.245, 18.924], [6.072, 9.778, 16.969], [3.995, 5.403, 20.988], [3.995, 6.847, 22.959], [6.007, 8.241, 22.912], [5.992, 9.645, 20.923], [0.0, -0.252, 24.898], [7.99, 1.113, 26.823], [1.989, 2.539, 26.821], [1.999, 3.996, 24.875], [7.99, 11.031, 28.85], [-0.0, 1.219, 30.837], [1.996, 2.655, 30.812], [1.995, 3.989, 28.774], [7.99, 5.395, 24.925], [7.99, 6.819, 26.905], [1.983, 8.237, 26.831], [1.943, 9.697, 24.876], [7.99, 5.378, 28.879], [7.99, 6.865, 30.857], [1.999, 8.296, 30.818], [1.998, 9.652, 28.799], [3.995, -0.251, 24.924], [3.995, 1.158, 26.911], [6.002, 2.539, 26.821], [5.992, 3.996, 24.875], [3.995, 11.033, 28.892], [3.995, 1.225, 30.863], [5.994, 2.655, 30.812], [5.996, 3.989, 28.774], [3.995, 5.402, 24.919], [3.995, 6.844, 26.89], [6.008, 8.237, 26.831], [6.048, 9.697, 24.876], [3.995, 5.381, 28.857], [3.995, 6.859, 30.847], [5.991, 8.296, 30.818], [5.992, 9.652, 28.799]]}, "run_times": ["r²SCAN+rVV10 relaxation of a strained layer in VASP, 2 runs (4 to 32 atoms): 65 to 1,968 s each on 16 vCPUs (AMD EPYC, Intel Xeon).", "r²SCAN and HSE06 levels of a strained layer in VASP, 2 runs (4 to 32 atoms): 246 to 1,231 s each on 16 vCPUs (AMD EPYC, Intel Xeon).", "r²SCAN levels of a strained layer, without and with spin–orbit coupling, in VASP, 2 runs (4 to 32 atoms): 62 to 549 s each on 16 vCPUs (AMD EPYC, Intel Xeon).", "r²SCAN relaxation of the superlattice in VASP (128 atoms): 5,603 s on 60 vCPUs (AMD EPYC)."]}